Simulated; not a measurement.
{"formula": "Na2Ta4O11", "space_group": "R-3c", "property": "point defect", "of": {"defect": "Ta on Na's site"}, "method": {"name": "r²SCAN supercell at one k-point, searched from several starting structures in PBEsol, relaxed in VASP, given its energies by single points in our DFT code, corrected for its size, and set against HSE06's band edges", "program": "VASP 6.6.1 for the supercells' structures, with our DFT code for their energies, our DFT code for the band edges and the permittivity, and pydefect 0.10.1 for the correction", "known_error": "This sort of defect wasn't checked systematically, but donors' levels deeper than 0.1 eV were 0.4 eV from measured ones on average, and anion vacancies' 0.6 eV; formation energies were 0.5 eV off for Schottky and Frenkel pairs, nearly all in halides, and a like calculation of neutral oxygen vacancies was 0.8 eV off. All those tests but the oxygen vacancies' had VASP's energies for the supercells, and not our DFT code's. The cells weren't relaxed again in our DFT code, which would usually change the energies only slightly. A capture's relaxation and emission peak are more sensitive to that."}, "notes": ["Charges from +4 to +2 were calculated, in a supercell of 102 atoms whose images lie 10.8 Å apart. There, at one mean-value k-point, away from Γ, VASP relaxed 13 defect structures with PBEsol, and then, with r²SCAN, the best at each charge that the defect held. A relaxation stops, often at its first step in the second functional, once it is predicted to gain under 4 meV more in the first or 8 meV in the second, and that gain is counted. One that runs out of steps may have up to 50 meV left. The size correction (after Kumagai and Oba) uses a static permittivity of 43 to 75 by axis.", "Where Ta has a partly filled d or f shell, its levels are less sure, since r²SCAN misplaces such a shell.", "Each charge's spin was chosen at a k-point that splits degenerate levels, and in PBEsol unless another came close there, so a higher one may be the true one. Only the nearest neighbours are listed, so longer bonds may be left out. In such a compound of Ta, HSE06's gap may be too wide as well as too narrow, and the levels' depths err with it. The edges' error also passes into the formation energies of charged states, and of those with a shallow or localised carrier.", "The remaining notes are on the crystal's structure and ground state.", "In a wide-gap oxide of Ti, V, Nb, Ta, Mo or W, the gap in r²SCAN is typically 0 to 15% below the measured edge of absorption, by our tests.", "With spin–orbit coupling a gap in r²SCAN is usually too narrow, so it needn't be nearer the real one than the gap without."], "caution": "Some of these results are doubtful; see the notes after them.", "values": {"host_band_gap_eV": 5.01, "stable_charges": [4, 3, 2, 1], "further_charges_may_be_stable": true, "transition_levels": [{"charges": "+4/+3", "above_valence_band_eV": 4.05, "below_conduction_band_eV": 0.96}, {"charges": "+3/+2", "above_valence_band_eV": 4.62, "below_conduction_band_eV": 0.39}, {"charges": "+2/+1", "above_valence_band_eV": null, "below_conduction_band_eV": null}], "formation_energy_with_fermi_level_at_valence_band_top_eV": {"+4": -13.29, "+3": -9.24, "+2": -4.62, "+1": null}, "formation_energy_with_fermi_level_in_mid_gap_eV": -3.27, "growth_for_these_energies": {"favours_the_defect": "most", "chemical_potentials_from_elements_at_0_K_eV": {"Ta": -0.64, "Na": -1.75}, "in_equilibrium_with": ["solid NaTa₃O₈ (structure by analogy)", "solid NaTa₄O₈ from the Materials Project"]}, "opposite_growth": {"chemical_potentials_from_elements_at_0_K_eV": {"Ta": -8.21, "Na": -2.98}, "in_equilibrium_with": ["O₂ gas at 1000 K and 1 bar", "solid NaTaO₃ from the Materials Project"], "adds_to_formation_energy_eV": 6.33}, "unpaired_electrons": {"+4": 0, "+3": 1, "+2": 0}, "capture_of_a_carrier": {"charge_before": 3, "captures": "hole", "zero_phonon_line_eV": 4.05, "relaxation_energy_eV": null, "mean_phonon_energy_meV": null, "huang_rhys_factor": null, "classical_barrier_to_nonradiative_capture_eV": null, "emission_peak_if_radiative_eV": null, "emission_width_at_300_K_eV": null}}, "structure": {"cell": {"a": 6.212, "c": 36.685}, "sites": [["Na", "12c", 0, 0, 0.1655], ["Ta", "6b", 0, 0, 0], ["Ta", "18e", 0.3633, 0, 0.25], ["O", "12c", 0, 0, 0.0939], ["O", "18e", 0.752, 0, 0.25], ["O", "36f", 0.0319, 0.2775, 0.5307]], "relaxed_in": "r²SCAN", "starting_structure": "a measured one from the Crystallography Open Database"}, "ground_state": {"method": "r²SCAN", "program": "our DFT code", "energy_above_hull_meV_per_atom": 0, "magnetic_order": "none"}, "notes_on_the_results": {"notes": ["Aligned by the mean electrostatic potential, HSE06's valence-band top lies 0.71 eV below r²SCAN's, and its conduction-band bottom 0.31 eV above r²SCAN's, whose gap is 3.99 eV with the supercell's settings. These values leave out spin–orbit coupling, which narrows the ground state's gap by 0.13 eV. Unless it is said below, a deep level stays put while those edges move, so its depth changes by that edge's shift.", "The formation energies and levels are from single points in our DFT code with r²SCAN, at the same k-point, on the structures that VASP relaxed: the perfect cell's and the defect's at charges of +4, +3 and +2. The elements' energies are our DFT code's too, as the chemical potentials are. The structures, the spins, the orbitals that decide which states count, the band masses and the relaxation that follows a capture are VASP's. So are r²SCAN's own gap and band edges above, and the energy by which the perfect crystal traps a carrier, which therefore compares only roughly with the energies here.", "The level (+2/+1) isn't settled: at a charge of +1, its electron might trap itself in so polar a crystal, and no distortion that would trap it was calculated. It isn't known whether the defect can turn negative.", "At a charge of +4, it has 6 O at 1.99 to 2.14 Å, where Na had 7 O at 2.45 to 2.72 Å (of which 1 O is now 3.04 Å away), and 3 O atoms have moved 0.7 to 0.8 Å towards the defect's site. At a charge of +3, with one unpaired electron and 87% of the atoms' spin on one Ta, it has 6 O at 2.09 to 2.19 Å, where Na had 7 O at 2.45 to 2.72 Å (of which 1 O is now 3.01 Å away). At a charge of +2, it has 6 O at 1.94 to 2.31 Å, where Na had 7 O at 2.45 to 2.72 Å (of which 1 O is now 3.03 Å away), and lies 0.4 Å off the site, and 2 O atoms have moved 0.7 to 0.9 Å towards the defect's site.", "At a charge of +3 the defect can capture a hole from the valence-band top, which frees 4.05 eV. The energy that the atoms then give to phonons is too sensitive to the small forces that were left on the initial structure, so it isn't given, and nor is what follows from it. Any error in HSE06's gap passes into these energies. Transitions within Ta's own d or f shells weren't calculated. The hole is taken from its band's edge, though by this method it first traps itself in this crystal, by 0.77 eV, which would lower the zero-phonon line by as much.", "These further numbers aren't settled. With a calculated band mass of 1.8 free-electron masses, a hydrogen-like model would bind the electron at a charge of +1 by roughly 0.036 eV.", "Whether a charge more negative than +1 is stable isn't known, since that turns on an energy that this method can't give.", "These numbers aren't settled, and are only for information. With the Fermi level at the valence-band top, the formation energy came out at 0.36 eV or less at a charge of +1 and 5.36 eV or less at 0. A bound isn't a run's energy, but that of the next charge with a weakly bound carrier added.", "O₂ is taken as no richer than at 1000 K and 1 bar, and all else is at 0 K. With the Fermi level less than 3.32 eV above the valence-band top its energy is below zero, so it would form until it had pushed the Fermi level back.", "The remaining notes are on the crystal's structure and ground state.", "The ground state's band edges weren't searched for again with spin–orbit coupling, so its gap with that may be too wide."]}, "run_times": {"this_property": ["Our DFT code, r²SCAN single point (34 atoms, 32 k-points): 26 s on 4 vCPUs (Intel Xeon).", "Our DFT code, HSE06 single point (34 atoms, 16 k-points): 34 s on 16 vCPUs (AMD EPYC).", "Our DFT code, r²SCAN single point with band energies (34 atoms, 50 k-points, bands at 4 k-points): 13 s on 4 vCPUs (AMD EPYC).", "Our DFT code, r²SCAN DFPT Γ-point phonons, permittivity and Born charges with their ground state (34 atoms, 32 k-points, further k-points of its own for the field's response): 93 s on 16 vCPUs (AMD EPYC).", "pydefect, finite-size charge corrections, 19 runs: 2 to 4 s each on 4 vCPUs, summing to 43 s.", "Our DFT code, r²SCAN single point, 4 runs (102 atoms, 1 k-point): from 36 s to 4.3 min (charged cell) on 4 vCPUs (Intel Xeon), summing to 12 min.", "Its runs, timed or not, include those on the perfect crystal, and any on an element, but not those behind its hull of competing phases."]}}